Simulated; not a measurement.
{"formula": "CaBi2O5", "space_group": "Cmcm", "property": "orbital make-up of the electronic states", "method": {"name": "r²SCAN, with Löwdin's projections of the states", "program": "our DFT code", "known_error": "In our tests on 61 crystals, our DFT code and VASP agreed within 0.05 eV on a centre and 1 point on a share nine times in ten, but another choice of orbitals often changes a share by 10 to 60% of itself, and typically moves a centre by 0.1 eV, or by 0.3 for an early metal's d and 0.7 for a metal's p."}, "notes": ["Our DFT code projects the states on free atoms' orbitals, made orthogonal by Löwdin's method, and our own script averages over energy, so counts and shares are approximate.", "A shell's centre is the mean energy of the middle 80% of its filled states, over all its element's atoms, and its marks are the means around their 10% and 90% points. Its count includes its share of the bonds, so a formally empty shell has one too.", "What a shell has below the lowest energy that is counted, as in the 2s bands of N, O and F, is left out, so its count can be short.", "Energies are from the Fermi level, and states are counted down to −12 eV, or −17 for Bi 6s. A shell may have gaps between its marks, so its centre is a mean and needn't be a level. Weight in a distant band can pull a mark far out, and the centre too.", "Densities of states are of both spins, and are converged to about 5%, except beside narrow peaks and in dips. Those at the Fermi level are averaged over about 0.1 eV, so beside a steep edge they take in its tail.", "The rest of the states lies in shells that aren't named, such as most elements' outer s, or in no orbital, as between the atoms. Most metals' empty p shells aren't projected on, so their neighbours' counts and shares take in part of that weight.", "The empty d shell of Ca is projected on for the shares, and not for the counts.", "The d shell of Ca is wide enough to take in part of the neighbours' states, so its weight at the Fermi level can be too high.", "These states are calculated without spin–orbit coupling, which would split Bi 6p."], "caution": "The crystal's structure or ground state is in some doubt; see the notes after the results.", "structure": {"cell": {"a": 4.268, "b": 11.043, "c": 11.552}, "sites": [["Ca", "4c", 0, 0.194, 0.25], ["Bi", "8f", 0, 0.1346, 0.5679], ["O", "4c", 0, 0.7906, 0.25], ["O", "8f", 0, 0.0527, 0.1064], ["O", "8f", 0, 0.316, 0.0679]], "relaxed_in": "r²SCAN", "starting_structure": "a calculated one from the Alexandria database"}, "values": {"filled_shells": {"Bi 6s": {"electrons_per_atom": 1.4, "centre_eV": -9.15, "lower_mark_eV": -11.2, "upper_mark_eV": -1.3}, "Bi 6p": {"electrons_per_atom": 1.2, "centre_eV": -4.79, "lower_mark_eV": -5.8, "upper_mark_eV": -3.0}, "O 2p": {"electrons_per_atom": 5.0, "centre_eV": -3.23, "lower_mark_eV": -6.0, "upper_mark_eV": -2.0}}, "states_at_the_fermi_level_per_eV_per_atom": 0.26, "mean_states_per_eV_per_atom_in_ranges_from_the_fermi_level": {"−1.5 to 0 eV": 0.15, "−0.3 to 0 eV": 0.25, "0 to 0.3 eV": 0.28, "0 to 1.5 eV": 0.17}, "shares_at_the_fermi_level_percent": {"O 2p": 65, "Bi 6s": 25, "Bi 6p": 4, "Ca 3d": 2, "the rest": 4}, "states_at_the_fermi_level_per_eV_per_atom_of_its_element": {"Ca 3d": 0.037, "Bi 6s": 0.26, "Bi 6p": 0.042, "O 2p": 0.27}}, "ground_state": {"method": "r²SCAN", "program": "our DFT code", "energy_above_hull_meV_per_atom": 84, "magnetic_order": "none"}, "notes_on_the_results": {"notes": ["Within 1.5 eV of the Fermi level the density of states, per eV and atom and averaged over about 0.1 eV, is highest (0.29) at +0.15 eV. It stays above half of that from −0.47 to +0.83 eV. Within 1.5 eV of the Fermi level it is lowest (0.011) at the upper end of that range.", "The remaining notes are on the crystal's structure and ground state.", "Another structure of this formula, one from the Materials Project in space group Pbca, lies 76 meV per atom below the crystal.", "By the formula's charges, its Bi has a partly filled s shell, so in the real crystal those ions may split into two valences and open a gap. In our tests BaBiO₃, SrBiO₃ and BiO₂ were metals with one Bi site, but had gaps in lower forms with two."]}, "run_times": {"this_property": ["Our DFT code, r²SCAN single point with density of states, 2 runs (16 atoms, 243 k-points, 1,734-point k-mesh for the density of states): 39 to 46 s each on 16 vCPUs (AMD EPYC).", "Of these, the runs added for the analysis of the shells (methods run: r²SCAN) used 12 vCPU-minutes.", "Of these, the runs added for the analysis of the Fermi level (methods run: r²SCAN) used 10 vCPU-minutes.", "A calculation may also rest on runs that weren't added for it."]}}